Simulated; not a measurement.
{"formula": "Hf3Cu2In3", "space_group": "P-62m", "property": "orbital make-up of the electronic states", "method": {"name": "r²SCAN, with Löwdin's projections of the states", "program": "our DFT code", "known_error": "In our tests on 61 crystals, our DFT code and VASP agreed within 0.05 eV on a centre and 1 point on a share nine times in ten, but another choice of orbitals often changes a share by 10 to 60% of itself, and typically moves a centre by 0.1 eV, or by 0.3 for an early metal's d and 0.7 for a metal's p."}, "notes": ["Our DFT code projects the states on free atoms' orbitals, made orthogonal by Löwdin's method, and our own script averages over energy, so counts and shares are approximate.", "A shell's centre is the mean energy of the middle 80% of its filled states, over all its element's atoms, and its marks are the means around their 10% and 90% points. Its count includes its share of the bonds, so a formally empty shell has one too.", "Energies are from the Fermi level, and states are counted down to −12 eV, or −17 for Hf 5d, In 5s and In 5p. A shell may have gaps between its marks, so its centre is a mean and needn't be a level. Weight in a distant band can pull a mark far out, and the centre too.", "Densities of states are of both spins, and are converged to about 5%, except beside narrow peaks and in dips. Those at the Fermi level are averaged over about 0.1 eV, so beside a steep edge they take in its tail.", "The rest of the states lies in shells that aren't named, such as most elements' outer s, or in no orbital, as between the atoms. Most metals' empty p shells aren't projected on, so their neighbours' counts and shares take in part of that weight.", "These states are calculated without spin–orbit coupling, which would split Hf 5d and In 5p."], "values": {"filled_shells": {"Hf 5d": {"electrons_per_atom": 3.2, "centre_eV": -2.08, "lower_mark_eV": -5.3, "upper_mark_eV": -0.2}, "Cu 3d": {"electrons_per_atom": 9.6, "centre_eV": -3.58, "lower_mark_eV": -4.1, "upper_mark_eV": -2.7}, "In 5s": {"electrons_per_atom": 1.0, "centre_eV": -6.19, "lower_mark_eV": -8.8, "upper_mark_eV": -2.4}, "In 5p": {"electrons_per_atom": 2.4, "centre_eV": -3.07, "lower_mark_eV": -6.9, "upper_mark_eV": -0.7}}, "states_at_the_fermi_level_per_eV_per_atom": 0.59, "mean_states_per_eV_per_atom_in_ranges_from_the_fermi_level": {"−1.5 to 0 eV": 0.65, "−0.3 to 0 eV": 0.88, "0 to 0.3 eV": 0.36, "0 to 1.5 eV": 0.38}, "shares_at_the_fermi_level_percent": {"Hf 5d": 75, "In 5p": 10, "Cu 3d": 9, "In 5s": 1, "the rest": 6}, "states_at_the_fermi_level_per_eV_per_atom_of_its_element": {"Hf 5d": 1.17, "Cu 3d": 0.21, "In 5s": 0.008, "In 5p": 0.16}}, "structure": {"cell": {"a": 7.337, "c": 3.272}, "sites": [["Hf", "3f", 0.4121, 0, 0], ["Cu", "2d", "1/3", "2/3", 0.5], ["In", "3g", 0.761, 0, 0.5]], "relaxed_in": "r²SCAN", "starting_structure": "a calculated one from the Alexandria database"}, "ground_state": {"method": "r²SCAN", "program": "our DFT code", "energy_above_hull_meV_per_atom": 35, "magnetic_order": "none"}, "notes_on_the_results": {"notes": ["Within 1.5 eV of the Fermi level the density of states, per eV and atom and averaged over about 0.1 eV, is highest (0.94) at −0.15 eV. It stays above half of that from −1.63 to +0.08 eV, which reaches beyond those 1.5 eV. Within 1.5 eV of the Fermi level it is lowest (0.23) at +1.20 eV."]}, "run_times": {"this_property": ["Our DFT code, r²SCAN single point with density of states (8 atoms, 396 k-points, 2,420-point k-mesh for the density of states): 1.7 min on 4 vCPUs (AMD EPYC)."]}}